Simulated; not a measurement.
{"formula": "Fe2TaS3", "space_group": "P2_1/m", "property": "electric field gradients and quadrupole couplings", "method": {"name": "r²SCAN+rVV10", "program": "dft", "known_error": "In our tests on 74 crystals, none a known magnet or with a U, 83 quadrupole couplings lay typically 10% from the measured ones, but small ones can be far off, and in four salts with nearly degenerate d orbitals Fe's Mössbauer splittings were mostly 1.6 to 3 times too large."}, "notes": ["The gradients are for atoms at rest. Vzz is the tensor's principal value of largest size. A coupling is the size of eQVzz/h, for the isotope's tabulated quadrupole moment Q (Stone, IAEA, INDC(NDS)-0833, 2021). A site's number counts its element's sites in the structure's order.", "Spin–orbit coupling is left out, which can move the gradients at and beside Ta. In our tests it moved some heavy elements' by next to nothing, and Bi's in Bi₂Se₃ by over half.", "The gradients are those of the magnetic state, whose order, uneven filling of the orbitals or slight distortion can give a site a gradient or an asymmetry that the structure's symmetry forbids. Where it makes a site's atoms differ, the largest is given. An NQR line leaves out the hyperfine field of that order, which would split it.", "The remaining notes are on the crystal's structure and ground state.", "Without a U, r²SCAN+rVV10 can turn an insulating sulfide or selenide with moments into a metal, as r²SCAN did GaV₄S₈ in our tests, though most such metals had no gap in HSE06 either.", "r²SCAN+rVV10 can give a metal moments that are too large, or that the real one lacks, and can choose the wrong order.", "r²SCAN puts the magnetic metals Cr, Fe and Co too low in energy beside many of their compounds, so this crystal's energy above the hull may be too high."], "caution": "Some of these results are doubtful; see the notes after them.", "values": {"sites": {"Fe1": {"Vzz_1e21_V_per_m2": 4.79, "asymmetry": 0.43}, "Fe2": {"Vzz_1e21_V_per_m2": -1.68, "asymmetry": 0.79}, "Ta": {"Vzz_1e21_V_per_m2": -15.2, "asymmetry": 0.65, "isotope": "181Ta", "quadrupole_coupling_size_MHz": 1163, "highest_NQR_line_MHz": 238}, "S1": {"Vzz_1e21_V_per_m2": -3.09, "asymmetry": 0.25, "Vzz_axis": "at 58° to its shortest bond (to Fe)", "isotope": "33S", "quadrupole_coupling_size_MHz": 5.18, "highest_NQR_line_MHz": 2.62}, "S2": {"Vzz_1e21_V_per_m2": 3.95, "asymmetry": 0.63, "Vzz_axis": "at 50° to its shortest bond (to Fe)", "isotope": "33S", "quadrupole_coupling_size_MHz": 6.64, "highest_NQR_line_MHz": 3.53}, "S3": {"Vzz_1e21_V_per_m2": 3.88, "asymmetry": 0.73, "Vzz_axis": "at 33° to its shortest bond (to Fe)", "isotope": "33S", "quadrupole_coupling_size_MHz": 6.52, "highest_NQR_line_MHz": 3.54}}}, "structure": {"cell": {"a": 6.927, "b": 3.376, "c": 9.422, "beta": 99.92}, "sites": [["Fe", "2e", 0.0548, 0.25, 0.4271], ["Fe", "2e", 0.5964, 0.25, 0.0838], ["Ta", "2e", 0.2545, 0.25, 0.7124], ["S", "2e", 0.5877, 0.25, 0.8336], ["S", "2e", 0.7149, 0.25, 0.4849], ["S", "2e", 0.9299, 0.25, 0.176]], "relaxed_in": "r²SCAN+rVV10", "starting_structure": "a guess, made by putting other elements into a known structure and scaling its cell"}, "ground_state": {"method": "r²SCAN+rVV10", "program": "dft", "energy_above_hull_meV_per_atom": 158, "magnetic_order": "ferrimagnetic", "kind_of_order_is_decided_in_this_method": false}, "notes_on_the_results": {"notes": ["By Löwdin's projections, S1's p orbital along the axis of Vzz holds 1.56 electrons, and the two across it 1.52 each on average; S2's p orbital along the axis of Vzz holds 1.52 electrons, and the two across it 1.56 each on average; S3's p orbital along the axis of Vzz holds 1.50 electrons, and the two across it 1.52 each on average. These counts move charge from anions to cations, so they compare only between sites with like neighbours, and to about 0.03 electron. In our tests an imbalance of under 0.2 electron followed the gradient poorly.", "At Fe1, Fe2 and Ta, a coarser mesh of k-points may change the gradient by up to a quarter, or by 0.04 × 10²¹ V/m² where it is small.", "The remaining notes are on the crystal's structure and ground state.", "The magnetic order is undecided, since the lowest states are too close to rank with confidence."]}, "run_times": {"this_property": ["r²SCAN+rVV10 single point with electric field gradients, 2 runs (12 atoms, spin-polarised): 53 s (400 k-points) and 88 s (864 k-points) on 16 vCPUs (AMD EPYC).", "r²SCAN+rVV10 single point (12 atoms, 432 k-points, spin-polarised): 64 s on 16 vCPUs (AMD EPYC).", "Together these used 55 vCPU-minutes."]}}